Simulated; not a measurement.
{"guest": "Ru", "face": "CoSi₂(111)", "about": "Ru in place of Co, from the face inwards. That bears on whether it gathers at the face of a growing film of CoSi2, or is buried in it. The face was cut from the crystal with a = 5.35 Å, with Si outermost. ", "method": "Plane-wave PAW DFT in VASP 6.6.1, with its usual datasets at 450 eV. rev-vdW-DF2 made the structures, from the proposals of the learned potential PET-MAD. RPBE, BEEF-vdW and r²SCAN+rVV10 are single points on those, with all lengths scaled to each one's own lattice. The face is an ideal one, in a small cell with no other defect, and energies are electronic unless they say otherwise. The slab is Co16Si32, 10.7 Å thick with its lowest 12 atoms held, in a cell of 0.50 nm² by 24.3 Å. Its k-mesh is 3×3 for structures and 5×5 for energies, which are extrapolated from a Gaussian smearing of 0.2 eV, and have a dipole correction. The slab's runs have no spin, and each state was tested for a magnet from one start in rev-vdW-DF2. Against rev-vdW-DF2's, lengths are +0.7% in RPBE, +0.2% in BEEF-vdW, -0.7% in r²SCAN+rVV10. The guest is counted from solid Ru, and the atom that it replaces from ferromagnetic solid Co, which needn't be in equilibrium with this compound.", "search": "One Co atom was replaced in each of 2 of its planes. At each site, PET-MAD relaxed 32 starts up to 1.5 Å off the site, and DFT the lowest one or two that stayed within 2.4 Å of it and left the other atoms on theirs. Any structure in which whole planes of the film had slid was set aside, even if lower, since these values are for the unfaulted film. The guest may be lower between the atoms, on top of the face, or where a neighbour has filled the site, none of which is sought here, and nor is any barrier.", "known_errors": ["Our check against measurements, mostly quoted ones, had only lone atoms in pure metals, with no halogen and only two on a lattice site. It added the interstitials' zero-point energies. For the deepest H's energy against the enthalpy of solution in the bulk, in 14 cases (H), rev-vdW-DF2 was off by a mean 0.11 eV (24% of their mean size), and by 21% in the changes between them, which met our mark. The first figure is 42% in RPBE, 52% in BEEF-vdW and 23% in r²SCAN+rVV10. For the face's state against the deepest, beside the enthalpy of segregation, in 15 cases (C, S, Si and H), rev-vdW-DF2 was off by a mean 0.29 eV (23% of their mean size), and by 56% in the changes between them, which missed our mark. The first figure is 25% in RPBE, 25% in BEEF-vdW and 30% in r²SCAN+rVV10. Those on a lattice site were off by 0.70 eV (50%) and 0.75 eV (79%), against measurements that we had marked beforehand as weak.", "In random samples, the differences between a case's states and tops moved by a mean 0.01 eV (1% of their mean size) and at most 0.10 eV, in 174 cases, with two more k-points each way in rev-vdW-DF2. Lone atoms' formation energies then moved by a mean 0.01 eV (1% of their mean size) and at most 0.14 eV, in 171 cases. The Bader charges' grid wasn't tested.", "Our DFT code, a second code with its own datasets, differed on the energies between states and tops by a mean 0.02 eV (1% of their mean size) and at most 0.14 eV, in 122 cases, and in r²SCAN+rVV10 by a mean 0.02 eV (1% of their mean size) and at most 0.15 eV, in 122 cases. It didn't repeat the formation energies.", "On lattice sites, a larger slab moved those differences in rev-vdW-DF2 by a mean 0.11 eV (13% of their mean size) and at most 0.53 eV, in 18 cases, and the formation energies by a mean 0.09 eV (5% of their mean size) and at most 0.59 eV, in 20 cases.", "Between the atoms, a larger slab moved those differences in rev-vdW-DF2 by a mean 0.08 eV (4% of their mean size) and at most 0.37 eV, in 9 cases, and the formation energies by a mean 0.05 eV (4% of their mean size) and at most 0.20 eV, in 9 cases.", "With three times the starts, on the same potential, 1 of 119 states and 1 of 15 tops were new or over 0.05 eV lower."], "sites": [{"site_under_the_outermost_atoms_Å": 0.7, "the_guest_lies": "in the site", "formation_energy_eV": {"rev-vdW-DF2": 0.47, "RPBE": 0.36, "BEEF-vdW": 0.38, "r²SCAN+rVV10": 0.26, "range": "0.21 eV, 57% of their mean size", "signs": "agree"}, "energy_over_that_at_3.8_Å_eV": {"rev-vdW-DF2": -0.37, "RPBE": -0.3, "BEEF-vdW": -0.33, "r²SCAN+rVV10": -0.38, "range": "0.08 eV, 23% of their mean size", "signs": "agree"}, "in_rev-vdW-DF2": {"move_off_the_site_Å": 0.21, "height_over_the_clean_face's_outermost_atoms_Å": -0.48, "nearest_neighbours_Å": {"Si": [2.39, 2.39, 2.39, 2.44, 2.44, 2.44, 2.46]}, "bader_charge_e": -1.25, "largest_move_of_a_film_atom_Å": 0.17, "it_and_its_neighbours_Å": "Ru 0.00 0.00 -0.48; Si 0.00 2.32 0.11; Si -2.01 -1.16 0.11; Si 2.01 -1.16 0.11; Si -1.93 1.11 -1.48; Si 0.00 -2.23 -1.48; Si 1.93 1.11 -1.48; Si 0.00 0.00 -2.95"}}, {"site_under_the_outermost_atoms_Å": 3.8, "the_guest_lies": "in the site", "formation_energy_eV": {"rev-vdW-DF2": 0.84, "RPBE": 0.66, "BEEF-vdW": 0.72, "r²SCAN+rVV10": 0.64, "range": "0.20 eV, 28% of their mean size", "signs": "agree"}, "in_rev-vdW-DF2": {"move_off_the_site_Å": 0.31, "height_over_the_clean_face's_outermost_atoms_Å": -3.47, "nearest_neighbours_Å": {"Si": [2.34, 2.4, 2.41, 2.41, 2.46, 2.46, 2.47, 2.56]}, "bader_charge_e": -1.4, "largest_move_of_a_film_atom_Å": 0.51, "it_and_its_neighbours_Å": "Ru 0.00 0.00 -3.47; Si 0.00 2.31 -3.08; Si 0.00 -0.43 -1.11; Si -1.95 -1.26 -2.83; Si 1.96 -1.26 -2.83; Si -1.96 1.04 -4.54; Si 1.96 1.04 -4.54; Si 0.00 -2.22 -4.56; Si 0.00 -0.05 -6.03"}}], "doubts": ["Some of these results are doubtful; see the notes after them."], "notes_on_the_results": {"doubts": ["The state at 3.8 Å has a whole plane of the film shifted sideways by 0.3 Å, so its energy may depend on the slab's size."]}, "run_times": ["rev-vdW-DF2 single points on a crystal at several volumes in VASP, 3 runs (2 to 3 atoms): 370 to 432 s each on 16 vCPUs (AMD EPYC).", "RPBE single points on a crystal at several volumes in VASP, 3 runs (2 to 3 atoms): 37 to 76 s each on 16 vCPUs (AMD EPYC).", "BEEF-vdW single points on a crystal at several volumes in VASP, 3 runs (2 to 3 atoms): 384 to 445 s each on 16 vCPUs (AMD EPYC).", "r²SCAN+rVV10 single points on a crystal at several volumes in VASP, 3 runs (2 to 3 atoms): 132 to 214 s each on 16 vCPUs (AMD EPYC).", "a search with the learned potential PET-MAD, 3 runs (48 atoms): 49 to 77 s each on 16 vCPUs (AMD EPYC).", "rev-vdW-DF2 relaxation of a slab in VASP, with the learned potential PET-MAD choosing the steps, 5 runs (48 atoms): 300 to 383 s each on 16 vCPUs (AMD EPYC, Intel Xeon).", "rev-vdW-DF2 single point on a slab in VASP, with Bader's charges by critic2, 3 runs (48 atoms): 310 to 617 s each on 16 vCPUs (AMD EPYC, Intel Xeon).", "RPBE, BEEF-vdW and r²SCAN+rVV10 single points on a slab in VASP, 3 runs (48 atoms): 1,640 to 2,923 s each on 16 vCPUs (AMD EPYC, Intel Xeon).", "rev-vdW-DF2 test for spin in VASP, 3 runs (48 atoms): 521 to 995 s each on 16 vCPUs (AMD EPYC, Intel Xeon)."]}